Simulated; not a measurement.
{"formula": "W2Se3S", "space_group": "P-6m2", "property": "piezoelectric response", "method": {"name": "r²SCAN+rVV10, from the Berry phases and stresses of strained cells, the Born charges and the vibrations at Γ, at 0 K, with the response to a field in r²SCAN", "program": "dft", "known_error": "In our tests of r²SCAN on three crystals like wurtzite, d₃₃ was 2 to 20% from the measured one, and a soft crystal's coefficients, or those whose electrons' and atoms' parts largely cancel, can be much further off."}, "notes": ["The coefficients are the independent ones of one domain, in Voigt's notation, with x along a and y in the plane of a and b. e is for a held strain, and d for a free crystal.", "The values leave out spin–orbit coupling."], "caution": "Some of these results are doubtful; see the notes after them.", "values": {"largest_longitudinal_e_C_per_m2": 0.0, "largest_longitudinal_d_pC_per_N": 0.0, "largest_shear_d_pC_per_N": 0.0, "size_of_hydrostatic_d_pC_per_N": 0.0, "largest_longitudinal_g_mV_m_per_N": 0.1, "largest_thickness_coupling_k2_percent": 0.0, "largest_shear_thickness_coupling_k2_percent": 0.0, "largest_clamped_film_e31f_C_per_m2": 0.0, "largest_harvesting_figure_GPa": 0.0, "e_C_per_m2": {"e22": 0.0}, "d_pC_per_N": {"d22": 0.0}, "elastic_constants_GPa": {"C11": 217, "C12": 46.1, "C13": 10.8, "C33": 48.7, "C44": 16.2}}, "structure": {"cell": {"a": 3.265, "c": 25.983}, "sites": [["W", "1a", 0, 0, 0], ["W", "1b", 0, 0, 0.5], ["W", "2h", "1/3", "2/3", 0.2543], ["Se", "2g", 0, 0, 0.1897], ["Se", "2g", 0, 0, 0.3188], ["Se", "2h", "1/3", "2/3", 0.0646], ["S", "2h", "1/3", "2/3", 0.441]], "relaxed_in": "r²SCAN+rVV10", "starting_structure": "a calculated one from the Alexandria database"}, "ground_state": {"method": "r²SCAN+rVV10", "program": "dft", "energy_above_hull_meV_per_atom": 10, "magnetic_order": "none"}, "notes_on_the_results": {"notes": ["The longitudinal e is largest in size along the lattice's [1 −1 0], at 0.00 C/m². Of that, −0.02 comes from the electrons with the atoms held, and +0.02 from the atoms' shifts.", "A plate's most nearly longitudinal thickness vibration has a coupling k² of under 0.1%, however the plate is cut. A shear thickness vibration's k² is under 0.1% in any cut.", "In a film that its substrate holds in the plane, the transverse coefficient e₃₁,f, which is the charge on its faces for a stretch in the plane, is up to 0.00 C/m² in size, with the film's normal along the lattice's [1 −1 0]. The harvesting figure e₃₁,f²/ε is under 0.1 GPa.", "In size, the largest longitudinal d is 0.0 pC/N, along the lattice's [1 −1 0]. The largest voltage coefficient g of a plate with electrodes on its faces, which is d over the free crystal's permittivity, both along its normal, is 0.1 mV m/N, along the lattice's [1 −1 0]. The largest shear coefficient of any cut is 0.0 pC/N in size, with the field along a, and the shear in a plane that contains the field. The crystal isn't polar, so an equal pressure on all sides gives no polarisation.", "No total e here reaches 0.1 C/m², and two programs' values can differ by 0.02 C/m², so e and the figures that follow from it are rough.", "The lowest vibration at Γ, at 15 cm⁻¹, is too near zero to tell whether the crystal would distort.", "The remaining notes are on the crystal's structure and ground state.", "At its size, the gap in r²SCAN+rVV10 is typically 20 to 40% too narrow, by our tests, and can be under half the real one."]}, "run_times": {"this_property": ["r²SCAN+rVV10 finite-difference Γ-point phonons with their ground state (12 atoms, 288 k-points): 3.1 min on 16 vCPUs (AMD EPYC).", "r²SCAN DFPT permittivity and Born charges with their ground state (12 atoms, 288 k-points, 288-point k-mesh for the density and further k-points of its own for the field's response): 61 s on 16 vCPUs (AMD EPYC).", "r²SCAN+rVV10 single point with Berry-phase polarisation, 3 runs (12 atoms, 392 k-points): 95 s to 1.8 min each on 4 vCPUs (AMD EPYC), summing to 5.0 min.", "r²SCAN+rVV10 single point with Berry-phase polarisation, 2 runs (12 atoms, 392 k-points): 93 s to 1.9 min each on 16 vCPUs (AMD EPYC).", "Together these used 2.3 vCPU-hours."]}}